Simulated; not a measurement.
{"formula": "Rb3TlRu2O8", "space_group": "P-3m1", "property": "effective masses", "method": {"name": "r²SCAN without spin–orbit coupling or phonons, as the bare bands' conductivity masses, averaged over each edge's carriers at 300 K", "program": "The DFT code and BoltzTraP2 26.3.1"}, "notes": ["A carrier's mass is the harmonic mean over directions.", "The distance to the next band is the least at one k-point, among the states within 0.1 eV of the edge.", "Spin–orbit coupling on its heavy atoms can change the masses markedly.", "The moments are held in their order, which a real crystal may have lost at 300 K. Another order, even of nearly the same energy, can halve or double a heavy mass.", "Values are capped at 50 mₑ. A heavier mass is only rough, and the interpolation's noise can make it far too light.", "The remaining notes are on the crystal's structure and ground state.", "With spin–orbit coupling a gap in r²SCAN is usually too narrow, so it needn't be nearer the real one than the gap without.", "The magnetic orders were compared without spin–orbit coupling, which is strong on Ru, and can change which is lowest.", "r²SCAN can choose the wrong magnetic order, or give one to a crystal that really has none."], "caution": "Some of these results are doubtful; see the notes after them.", "structure": {"cell": {"a": 6.266, "c": 8.179}, "sites": [["Rb", "1a", 0, 0, 0], ["Rb", "2d", "1/3", "2/3", 0.3451], ["Tl", "1b", 0, 0, 0.5], ["Ru", "2d", "1/3", "2/3", 0.8016], ["O", "2d", "1/3", "2/3", 0.0147], ["O", "6i", 0.1821, 0.8179, 0.7159]], "relaxed_in": "r²SCAN", "starting_structure": "a calculated one from the Alexandria database"}, "values": {"electron_mass_mₑ": 4.7, "electron_masses_by_direction_mₑ": {"in the ab plane": 3.2, "along c": "over 50"}, "electron_density_of_states_mass_mₑ": 6.7, "effective_density_of_conduction_states_at_300_K_per_cm3": 4.4e+20, "conduction_bottom_at": "H", "distance_to_the_next_conduction_band_of_its_spin_eV": 0.15, "hole_mass_mₑ": 21, "hole_masses_by_direction_mₑ": {"in the ab plane": 19, "along c": 27}, "hole_density_of_states_mass_mₑ": 14, "effective_density_of_valence_states_at_300_K_per_cm3": 1.4e+21, "valence_top_at": "H", "distance_to_the_next_valence_band_of_its_spin_eV": 0.0}, "ground_state": {"method": "r²SCAN", "program": "dft", "energy_above_hull_meV_per_atom": 30, "magnetic_order": "antiferromagnetic"}, "notes_on_the_results": {"notes": ["Electrons, whose edge lies at H: 3.19 mₑ in the ab plane and 70 along c, with a harmonic mean of 4.68. Their density-of-states mass, with all bands and valleys, is 6.70 mₑ. At the edge's own wavevector, the next band of its spin lies 0.31 eV higher. Among the states within 0.1 eV of the edge, that vertical distance falls to about 0.15 eV.", "The gap of these bands, 1.20 eV, is well under HSE06's, 2.43, so their edges may be other states than the real ones, or have other shapes.", "The remaining notes are on the crystal's structure and ground state.", "Without a U, the gap in r²SCAN of a compound with moments on an open d shell can be several times too narrow."], "on_the_method": {"known_error": "We have no test on magnets or on bands as narrow as its electrons' and holes', whose masses depend strongly on the functional, and whose real carriers often hop as small polarons."}}, "run_times": {"this_property": ["r²SCAN single point with band energies, 4 runs (14 atoms, 144 k-points, spin-polarised): from 10 s (bands at 31 k-points) to 1.7 min (bands at 320 k-points) on 16 vCPUs, summing to 4.1 min.", "BoltzTraP2, band interpolation and Boltzmann transport (14 atoms, 8 bands, 114 irreducible k-points): 5 s on 4 vCPUs (AMD EPYC).", "Together these used 66 vCPU-minutes."]}}